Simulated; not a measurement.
{"fragment": "Hf(CH3)", "formula": "HfCH3", "face": "HfSi(210)", "about": "Part of a network of reactions for the thermal atomic layer deposition of HfSi on itself. The slab was cut from the crystal at rev-vdW-DF2's lattice (a = 6.878, b = 3.778, c = 5.234 Å), and is 6.0 Å thick, with its lowest 42% of atoms held and Si outermost. In rev-vdW-DF2 it had the lowest surface energy of 39 endings of 9 low-index faces that aren't polar, each in its smallest cell, at chemical potentials midway between those of the film's equilibria with its two neighbouring solids. In rev-vdW-DF2's tests of this slab with Cl, CO and an adatom, a finer k-mesh than the energies' moved an energy of adsorption by up to 0.004 eV (0.2%), a wider cell (where the site was the same) by 0.009 eV (0.5%), and more held layers by 0.07 eV (4.1%), where the percentages are of those energies' mean size.", "method": "Plane-wave PAW DFT. rev-vdW-DF2 made the structures and vibrations, from starts that learned potentials proposed, and r²SCAN+rVV10, optB88-vdW and RPBE are single points on those structures. optB88-vdW is close kin to rev-vdW-DF2, so their agreement shows little, and RPBE has no dispersion, so it binds large fragments too weakly. A star marks what is adsorbed. Each fragment is alone in its cell on a clean face, where a film that grows is crowded and rough. Energies are electronic, with no zero-point energy unless they say so. The slab is Hf24Si24, with its lowest 20 atoms held, in a cell of 1.07 nm² by 22.5 Å, with a dipole correction. Its k-mesh is 2×2 shifted for structures and 3×3 for energies, which are extrapolated from a Gaussian smearing of 0.2 eV. Each energy had a search for lower electronic states. rev-vdW-DF2's also tested for a magnet, and the other methods have spin only where it found one. Free molecules and solids were relaxed in rev-vdW-DF2 too, in cells and meshes of their own, and each method has one cutoff for them and the slab. Atoms count as bonded within 1.22 times the sum of their covalent radii plus 0.1 Å, and hollows of different stacking aren't told apart. Wavenumbers are with the slab held still, so by the reduced mass the stretch of a bond to one of its atoms is too low, by up to about half where that atom is much the lighter.", "search": "The learned potential PET-MAD relaxed 40 starts, which were made by docking it at random sites. It then tried 16 changes to the lowest. Another learned potential relaxed 96 more starts. DFT relaxed 5 of the proposed structures.", "known_errors": ["Against 9 binding energies of H, O and small molecules on Ru, Rh and Ir, derived from measurements, the mean absolute error was 0.33 eV (29% of the mean size) in rev-vdW-DF2, 0.49 (43%) in r²SCAN+rVV10, 0.33 (29%) in optB88-vdW and 0.29 (25%) in RPBE. In rev-vdW-DF2, all of them were too strong. RPBE's error is mostly that of NH₃ and two alkanes, which it binds too weakly or not at all. In rev-vdW-DF2, 7 differences between them of over 0.2 eV (0.61 on average) were 25% off, and 100% had the right sign. So rev-vdW-DF2 missed our pass mark (0.2 eV and 25%, with differences under 50% off and 85% right in sign). Trends between faces are barely tested. No measured case had a halogen, a precursor or a large ligand, or was on Mo or a compound.", "In all 26 whole reactions that were checked against tabulated enthalpies (of metal halides, carbonyls and RuO₄), all four methods put the way from the gaseous precursor to the film too far uphill, by a mean 1.6 to 1.9 eV a molecule (47% to 57% of the mean size). Their spread doesn't show this error, and how it's shared among the steps is unknown.", "A random 75 early fragments were searched again, about three times as hard and from another seed. In rev-vdW-DF2 that found a state over 0.1 eV lower (3% of a mean formation energy) in 6 of them, by at most 0.8 eV. The larger ones among them had had about 50 to 65 starts on PET-MAD, where later ones have 112."], "formation_energy_eV": {"reaction": "Hf(solid) + CH4(g) → Hf(CH3)* + 0.5 H2(g)", "rev-vdW-DF2": 0.9, "r²SCAN+rVV10": 0.99, "optB88-vdW": 0.92, "RPBE": 1.35, "range": "0.45 eV, 43% of their mean size (0.09 eV without RPBE)", "signs": "agree"}, "in_rev-vdW-DF2": {"bonded": "Hf to 4 Hf and 2 Si; C to 1 Hf", "bonds_to_the_slab_Å": {"Hf1–Si(s)": [2.5, 2.83], "Hf1–Hf(s)": [3.05, 3.13, 3.13, 3.78], "C2–Hf(s)": [2.54]}, "own_bonds_Å": {"Hf1–C2": 2.23, "C2–H3": 1.12, "C2–H4": 1.11, "C2–H5": 1.11}, "bader_charge_e": 0.33, "bader_charges_e": {"Hf1": 0.93, "C2": -0.59, "H3": -0.03, "H4": 0.02, "H5": -0.0}, "work_function_eV": {"clean": 4.4, "with_it": 3.72}, "d_band_centre_of_the_bonded_atoms_when_clean_eV": 1.42, "largest_move_of_a_slab_atom_Å": 0.42, "wavenumbers_cm-1": "60 83 134 146 228 288 369 497 547 1170 1337 1354 2760 2860 2895", "poses_and_their_eV_above_it_on_the_structures_mesh": [["Hf to 4 Hf and 2 Si; C to 1 Hf", 0.0], ["Hf to 3 Hf and 2 Si; C to 1 Hf", 0.2], ["Hf to 4 Hf and 2 Si", 0.32]], "structure_Å": "Hf1 0.00 0.00 1.35; C2 0.98 -1.82 2.17; H3 1.57 -1.12 2.82; H4 1.63 -2.72 2.09; H5 0.09 -2.17 2.74; Si(s) -0.35 -0.25 -1.12; Hf(s) 2.03 1.00 -0.82; Hf(s) -1.87 -2.44 -0.85; Hf(s) -0.91 2.40 -0.44; Hf(s) 1.40 -2.14 -0.31; Si(s) -2.54 0.25 0.11"}, "run_times": ["a search for a fragment's poses with the learned potential PET-MAD (53 atoms): 221 s on 16 vCPUs (Intel Xeon).", "relaxations with a learned potential, and not DFT (53 atoms): 13 s on one shared H100.", "rev-vdW-DF2 relaxation of a slab, 6 runs (48 to 53 atoms): 69 to 257 s each on 16 vCPUs (AMD EPYC, Intel Xeon).", "rev-vdW-DF2 single point on a slab, with a search for lower electronic states, 3 runs (48 to 53 atoms): 25 to 274 s each on 16 vCPUs (AMD EPYC, Intel Xeon).", "r²SCAN+rVV10 single point on a slab, with a search for lower electronic states, 2 runs (48 to 53 atoms): 90 to 217 s each on 16 vCPUs (AMD EPYC, Intel Xeon).", "optB88-vdW single point on a slab, with a search for lower electronic states, 2 runs (48 to 53 atoms): 50 to 64 s each on 16 vCPUs (AMD EPYC, Intel Xeon).", "RPBE single point on a slab, with a search for lower electronic states, 2 runs (48 to 53 atoms): 24 to 48 s each on 16 vCPUs (AMD EPYC).", "rev-vdW-DF2 force constants of an adsorbate by finite differences in the DFT code (53 atoms): 953 s on 16 vCPUs (Intel Xeon)."]}